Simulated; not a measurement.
{"formula": "Ti2TaCu", "space_group": "P4/mmm", "property": "Bader charges", "method": {"name": "r²SCAN, with Bader's analysis of the density", "program": "our DFT code", "known_error": "In our tests on over 100 crystals, our DFT code's and VASP's mean charges of an element differed by 0.01 e in the median, and by about 0.3 e at most, in perchlorates, where our DFT code's match a calculation with all the electrons."}, "notes": ["A Bader charge is not an oxidation state: in a salt it's usually smaller, and in an alloy it also counts how the atoms share the space.", "Our own script averages the atoms' charges, and gives any maximum of the density on a bond between two like atoms of a non-metal or metalloid to those atoms.", "Electrons between the atoms, as in an electride, count as an atom's unless the density has a maximum there.", "The values leave out spin–orbit coupling."], "caution": "The crystal's structure or ground state is in some doubt; see the notes after the results.", "structure": {"cell": {"a": 2.887, "c": 7.696}, "sites": [["Ti", "2g", 0, 0, 0.272], ["Ta", "1c", 0.5, 0.5, 0], ["Cu", "1d", 0.5, 0.5, 0.5]], "relaxed_in": "r²SCAN", "starting_structure": "a calculated one from the Alexandria database"}, "values": {"mean_charges_e": {"Ti": 1.07, "Ta": -0.94, "Cu": -1.19}, "mean_basin_volumes_Å3": {"Ti": 11.6, "Ta": 23.0, "Cu": 18.0}}, "ground_state": {"method": "r²SCAN", "program": "our DFT code", "energy_above_hull_meV_per_atom": 76, "magnetic_order": "none"}, "notes_on_the_results": {"notes": ["The remaining notes are on the crystal's structure and ground state.", "The crystal's relaxation moved far from the starting structure."]}, "run_times": {"this_property": ["Our DFT code, r²SCAN single point with Bader charges (4 atoms, 3,072 k-points): 34 s on 4 vCPUs (Intel Xeon)."]}}